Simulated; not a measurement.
{"formula": "CaZnGe", "space_group": "P6_3/mmc", "property": "dilute substitutional solute", "of": {"solute": "B", "on_the_site_of": "Ge"}, "method": {"name": "r²SCAN supercell, relaxed in a fixed cell and corrected for its strain", "program": "dft", "known_error": "In pure non-magnetic metals, plain r²SCAN missed 22 measured heats of solution by 0.13 eV on average and up to 0.5, 32 changes of volume by 0.6 Å³ and up to 3.8, with transition metals' the worst, and 18 bindings with a vacancy by 0.07 eV and up to 0.2, and all three heats at saturation were 0.3 to 0.7 eV too high; no compound was checked."}, "notes": ["One atom of B took the place of one of Ge in a supercell of 48 atoms that repeats every 11.1 Å, and the atoms were relaxed in the fixed cell."], "caution": "The crystal's structure or ground state is in some doubt; see the notes after the results.", "values": {"replaces": "Ge", "heat_of_solution_from_its_element_eV": 0.82, "chemical_potential_of_the_replaced_atom_for_that_heat_from_its_element_eV": -1.14, "heat_of_solution_at_saturation_eV": 1.29, "change_of_volume_Å3_per_solute_atom": -15.6}, "structure": {"cell": {"a": 4.256, "c": 8.267}, "sites": [["Ca", "2a", 0, 0, 0], ["Zn", "2c", "1/3", "2/3", 0.25], ["Ge", "2d", "1/3", "2/3", 0.75]], "relaxed_in": "r²SCAN", "starting_structure": "a calculated one from the Materials Project"}, "ground_state": {"method": "r²SCAN", "program": "dft", "energy_above_hull_meV_per_atom": 0, "magnetic_order": "none"}, "notes_on_the_results": {"notes": ["Its heat of solution on Ge is 0.82 eV, counted from α-rhombohedral B (space group R-3m). That is for the growth of the host that favours the solute most, with a chemical potential, counted from the element at 0 K, of −1.14 eV for Ge, in equilibrium with solid Ca₂Ge from the Materials Project and solid CaZn₂ from the Materials Project. At saturation the heat on Ge is 1.29 eV, with chemical potentials, counted from the elements at 0 K, of −0.47 eV for B and −1.14 eV for Ge, in equilibrium with solid CaB₆ from the Materials Project, solid Ca₂Ge from the Materials Project and solid CaZn₂ from the Materials Project. The higher the heat at saturation, the less dissolves there. The other elements' sites weren't calculated, and may be cheaper.", "Relaxing moves the nearest atoms: 3 Zn by 0.30 Å inwards. The B stays on the site, and as nearest neighbours has 3 Zn at 2.16 Å. By the cell's stress and the host's bulk modulus, each atom of B would shrink the crystal by 15.6 Å³, or 72% of a mean atom's volume. For the fixed cell's strain, 0.03 eV has been taken off its energy there. For a large misfit, larger cells changed the heats by up to 0.2 eV in our three tests, and may change them by more. This state has no moments, and no run started with one on the solute.", "No site between the atoms was calculated, and B usually prefers one in a metal. The cell was relaxed again after the B had been pushed 0.3 Å off its place, so that no symmetry could hold it. That gained no more than 0.02 eV. A lower form may still have been missed. Zero-point motion and the entropy of vibrations are left out.", "The remaining notes are on the crystal's structure and ground state.", "Learned potentials relaxed some other structures of this formula and put them higher, and DFT didn't calculate them, so one may still be lower."]}, "run_times": {"this_property": ["Choice of a supercell: 2 s on 16 vCPUs (AMD EPYC).", "r²SCAN single point, 3 runs (6 atoms, 1,152 k-points): 22 to 23 s each on 4 vCPUs (AMD EPYC), summing to 68 s.", "r²SCAN single point (48 atoms, 144 k-points): 86 s on 16 vCPUs (AMD EPYC).", "r²SCAN relaxation in a fixed cell, 3 runs (48 atoms, 16 k-points): from 29 s to 41 s (both of those: 5 steps) on 16 vCPUs (AMD EPYC), summing to 1.8 min.", "Together these used 56 vCPU-minutes.", "Its runs, timed or not, include those on the perfect crystal, but not any shared ones behind its elements' energies and its competing phases."]}}